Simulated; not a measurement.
{"formula": "Cs2ZrBr4F2", "space_group": "C2/m", "property": "electric field gradients and quadrupole couplings", "method": {"name": "r²SCAN+rVV10", "program": "dft", "known_error": "In our tests on 74 crystals, 83 quadrupole couplings of various elements lay typically 10% from the measured ones, and within 25% four times in five, though small ones can be far off."}, "notes": ["The gradients are for atoms at rest. Vzz is the tensor's principal value of largest size. A coupling is the size of eQVzz/h, for the isotope's tabulated quadrupole moment Q (Stone, IAEA, INDC(NDS)-0833, 2021).", "The remaining notes are on the crystal's structure and ground state.", "The gap of a halide in r²SCAN+rVV10 is typically 25 to 35% too narrow, by our tests."], "caution": "Some of these results are doubtful; see the notes after them.", "structure": {"cell": {"a": 12.199, "b": 7.651, "c": 6.069, "beta": 103.2}, "sites": [["Cs", "4i", 0.3277, 0, 0.6636], ["Zr", "2a", 0, 0, 0], ["Br", "8j", 0.0969, 0.2476, 0.8036], ["F", "4i", 0.1319, 0, 0.2588]], "relaxed_in": "r²SCAN+rVV10", "starting_structure": "a calculated one from the Alexandria database"}, "values": {"sites": {"Cs": {"Vzz_1e21_V_per_m2": 5.21, "asymmetry": 0.52, "isotope": "133Cs", "quadrupole_coupling_size_MHz": 0.432, "highest_NQR_line_MHz": 0.09}, "Zr": {"Vzz_1e21_V_per_m2": -20.1, "asymmetry": 0.01, "isotope": "91Zr", "quadrupole_coupling_size_MHz": 85.7, "highest_NQR_line_MHz": 25.7}, "Br": {"Vzz_1e21_V_per_m2": 14.3, "asymmetry": 0.45, "Vzz_axis": "towards a neighbouring Zr", "isotope": "79Br", "quadrupole_coupling_size_MHz": 107, "highest_NQR_line_MHz": 55.2}, "F": {"Vzz_1e21_V_per_m2": 1.38, "asymmetry": 0.8}}}, "ground_state": {"method": "r²SCAN+rVV10", "program": "dft", "energy_above_hull_meV_per_atom": 55, "magnetic_order": "none"}, "notes_on_the_results": {"notes": ["By Löwdin's projections, Br's p orbital along the axis of Vzz holds 1.71 electrons, and the two across it 1.83 each on average. These counts move charge from anions to cations, so they compare only between sites with like neighbours, and to about 0.03 electron. In our tests an imbalance of under 0.2 electron followed the gradient poorly.", "Where the asymmetry is near 1, Vzz's sign and axis say little."]}, "run_times": {"this_property": ["r²SCAN+rVV10 single point with electric field gradients (9 atoms, 147 k-points): 21 s on 4 vCPUs (Intel Xeon).", "r²SCAN+rVV10 single point (9 atoms, 147 k-points): 52 s on 4 vCPUs (Intel Xeon).", "Together these used 4.9 vCPU-minutes."]}}